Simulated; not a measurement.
{"material": "amorphous C₄₄B₃₅Si₂₁ at 2.629 g/cm³", "nominal_atomic_percent": {"B": 35.0, "C": 44.0, "Si": 21.0}, "how_its_cells_were_made": "Learned potentials (NEPs) cooled 6 melts of about 100 atoms (starting temperature 3500 to 4000 K) at 8.4 to 130 K/ps, at the stated density. Of several coolings of each, the amorphous one of lowest energy was annealed by the learned potential PET-MAD. The amorphous ones were 5 from the NEP fitted to PBEsol. VASP, in r²SCAN+rVV10 without spin, then relaxed each glass's atoms at 0 K. Springs hindered gas molecules from forming while it was hot. The density is an input. So fast a quench leaves far more dangling bonds than a real film has, and the composition may really crystallise or unmix.", "remarks": ["Some of these results are doubtful; see the notes after them."], "cell": "Number 4 of 5. One cell's values scatter about the glass's.", "atoms_in_the_cell": {"B": 34, "C": 43, "Si": 21}, "structure": {"method": "A learned potential's quench, last relaxed in r²SCAN+rVV10 by our DFT code.", "cubic_cell_side_angstrom": 9.764, "positions_angstrom": {"B": [[7.43, 8.87, 1.57], [1.15, 3.86, 4.99], [5.89, 5.93, 3.01], [4.64, 7.23, 0.52], [7.79, 2.0, 9.49], [9.2, 8.24, 6.44], [4.74, 9.21, 8.52], [8.04, 5.06, 7.13], [7.6, 3.81, 8.51], [4.94, 8.28, 1.99], [5.18, 9.74, 3.02], [5.34, 3.4, 0.55], [5.47, 2.13, 4.64], [4.49, 6.97, 4.65], [4.06, 1.46, 2.64], [9.19, 5.46, 9.57], [2.64, 1.45, 8.47], [7.73, 2.66, 6.0], [1.5, 6.34, 7.93], [7.13, 6.8, 1.67], [6.77, 7.26, 6.24], [7.89, 4.63, 2.06], [5.6, 1.03, 1.7], [9.58, 0.34, 2.03], [6.73, 2.29, 1.15], [2.92, 4.88, 6.53], [2.85, 1.85, 6.22], [9.59, 0.79, 7.77], [5.68, 3.03, 2.34], [1.35, 1.25, 2.68], [2.79, 4.67, 0.84], [7.29, 9.58, 7.78], [1.72, 5.23, 9.37], [0.07, 0.66, 9.42]], "C": [[3.07, 7.54, 4.14], [5.79, 0.54, 4.41], [9.69, 7.3, 5.19], [3.26, 0.34, 5.77], [0.08, 1.95, 2.19], [0.57, 9.44, 0.72], [5.77, 0.27, 7.63], [6.38, 2.94, 9.09], [7.29, 5.77, 5.97], [7.5, 5.92, 2.91], [7.23, 3.28, 2.39], [1.83, 4.72, 7.8], [4.5, 2.73, 3.5], [5.59, 6.71, 1.68], [5.16, 7.65, 8.84], [8.36, 9.31, 2.77], [0.66, 6.42, 9.19], [9.24, 4.64, 1.14], [8.28, 0.79, 8.54], [2.43, 7.29, 7.07], [7.93, 7.72, 0.64], [2.52, 5.01, 2.32], [7.93, 5.44, 8.63], [8.47, 3.53, 7.1], [4.4, 5.1, 7.02], [3.47, 7.94, 1.27], [0.38, 9.53, 6.75], [7.75, 8.19, 7.12], [5.27, 7.68, 5.83], [9.68, 4.33, 4.09], [0.68, 7.08, 2.36], [4.97, 5.52, 4.2], [5.98, 9.39, 1.55], [1.42, 2.49, 5.78], [6.14, 2.86, 5.87], [0.98, 1.79, 8.69], [8.48, 1.72, 4.96], [2.29, 4.87, 5.16], [3.99, 4.0, 0.24], [1.08, 0.1, 3.8], [3.15, 0.0, 8.77], [3.59, 2.34, 7.54], [2.75, 0.95, 2.14]], "Si": [[2.51, 9.42, 0.73], [7.53, 0.47, 4.1], [2.89, 9.41, 4.04], [9.39, 2.84, 0.62], [0.02, 8.29, 3.58], [0.41, 1.01, 5.31], [2.56, 6.91, 2.47], [4.31, 6.91, 7.31], [3.56, 4.42, 3.72], [7.12, 7.19, 8.79], [1.85, 6.76, 5.32], [2.22, 9.14, 7.12], [8.53, 5.83, 4.54], [0.66, 5.19, 2.51], [5.74, 4.73, 5.74], [5.48, 2.09, 7.57], [5.05, 9.51, 5.95], [0.04, 7.66, 0.71], [8.76, 2.82, 3.45], [3.62, 4.0, 8.27], [0.58, 3.21, 7.39]]}}, "density": {"method": "It's an input.", "g_per_cm3": 2.63}, "pressure": {"method": "The static pressure at that density, in r²SCAN+rVV10 by our DFT code.", "known_error": "It was within 1.5 GPa of VASP's in 19 films. It depends on the quench, and isn't a prediction of a deposited film's stress.", "gpa": -3.6}, "thermal_conductivity": {"method": "Calculated by the harmonic theory of Allen and Feldman, in r²SCAN+rVV10 without spin, by our plane-wave PAW DFT code. That relaxed the cell's atoms again at its volume, to 0.003 eV/Å, and found its force constants by perturbation theory, at 500 eV and the k-point (¼, ¼, ¼). They were interpolated to 4×4×4 wavevectors, with the long-ranged forces of the Born charges. A mode's diffusivity sums its couplings to the others by the heat flux, and we gave that sum's delta function a Gaussian's standard deviation of 2.1 meV, which is four spacings of the lower half of the modes. The modes have Bose–Einstein statistics, and the structure is frozen at every temperature. Anharmonicity, the long free paths of sound waves, any electrons' heat and a film's interfaces are left out.", "known_error": "It failed its check, and can read far too low. For 17 films of silicon nitride, silicon and carbon at room temperature, it gave a median 0.7 of the measured value, and 0.4 to 1.0 for eight in ten. It told them apart no better than one constant does. Hydrogenated silicon came out at a third of the measured value, and a bulk diamond-like carbon at under a tenth. Three carbon films read 0.8 to 1.5 at room temperature, and 0.4 to 0.9 at 100 K.", "cautions": ["Some of these results are doubtful; see the notes after them."], "at_300_k_w_per_m_k": 1.43, "along_x_y_and_z_at_300_k_w_per_m_k": [1.57, 1.4, 1.32], "by_temperature_w_per_m_k": {"100 K": 0.452, "150 K": 0.789, "200 K": 1.06, "250 K": 1.27, "300 K": 1.43, "400 K": 1.64, "500 K": 1.76, "600 K": 1.84}, "notes_on_the_results": {"cautions": ["In this cell, halving or doubling the Gaussian changes the value at 100 K by 17%."]}}, "dielectric_response": {"method": "Perturbation theory in r²SCAN+rVV10 by our DFT code, on a shifted 2×2×2 mesh, with the ions' part from the harmonic modes at Γ. One soft mode can dominate that part in a cell.", "known_error": "These weren't checked against measurements, and defect levels in a quenched cell's gap can inflate them. In 16 cells the electronic constant was a median 7% above that of a method in VASP, and the static one 11%.", "electronic_dielectric_constant": 9.4, "static_dielectric_constant": 14.4, "mean_born_charges_e": {"B": 1.34, "C": -2.4, "Si": 2.75}}, "notes_on_the_results": {"remarks": ["1 of the 6 melts ended with crystallites or stacked layers, and is left out."]}, "run_times": ["r²SCAN+rVV10 relaxation, perturbation theory with a field and Allen–Feldman sums in our DFT code (98 atoms): 456 s on 16 vCPUs (AMD EPYC)."]}